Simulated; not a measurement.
{"formula": "Ta3Ir5", "space_group": "Cmmm", "property": "Mössbauer parameters", "of": {"nucleus": "193Ir"}, "method": {"name": "r²SCAN", "program": "dft", "known_error": "These runs use the DFT code's usual PAW data, as the ground state did."}, "notes": ["The hyperfine field rests on the calculated magnetic order, leaves out its orbital and dipolar parts, which can be as large, and isn't given as a value. It has hardly been tested at this nucleus, and may be several times off.", "Spin–orbit coupling is left out, which can move the gradients at and beside Ta and Ir. In our tests it moved some heavy elements' by next to nothing, and Bi's in Bi₂Se₃ by over half.", "The gradients are those of the magnetic state, whose order, uneven filling of the orbitals or slight distortion can give a site a gradient or an asymmetry that the structure's symmetry forbids."], "caution": "Some of these results are doubtful; see the notes after them.", "structure": {"cell": {"a": 7.739, "b": 8.053, "c": 3.961}, "sites": [["Ta", "2a", 0, 0, 0], ["Ta", "4j", 0, 0.2711, 0.5], ["Ir", "2b", 0.5, 0, 0], ["Ir", "4e", 0.25, 0.25, 0], ["Ir", "4h", 0.2424, 0, 0.5]], "relaxed_in": "r²SCAN", "starting_structure": "a calculated one from the Alexandria database"}, "values": {"sites": {"Ir1": {"isomer_shift_mm_per_s": 0.44, "quadrupole_splitting_mm_per_s": -0.57, "Vzz_1e21_V_per_m2": -3.72, "asymmetry": 0.08, "Vzz_axis": "along b", "contact_hyperfine_field_T": null}, "Ir2": {"isomer_shift_mm_per_s": 0.64, "quadrupole_splitting_mm_per_s": -1.15, "Vzz_1e21_V_per_m2": -7.36, "asymmetry": 0.32, "Vzz_axis": "at 53° to its shortest bond (to Ta)", "contact_hyperfine_field_T": null}, "Ir3": {"isomer_shift_mm_per_s": 0.63, "quadrupole_splitting_mm_per_s": -0.43, "Vzz_1e21_V_per_m2": -2.69, "asymmetry": 0.48, "Vzz_axis": "along a", "contact_hyperfine_field_T": null}}, "mean_isomer_shift_mm_per_s": 0.6}, "ground_state": {"method": "r²SCAN", "program": "dft", "energy_above_hull_meV_per_atom": 49, "magnetic_order": "antiferromagnetic"}, "notes_on_the_results": {"notes": ["The parameters are for atoms at rest. Velocities are for the γ ray of 73 keV. The splitting has the sign of eQVzz, for the ground level's tabulated quadrupole moment Q of +751 mb (Stone, IAEA, INDC(NDS)-0833, 2021). A site's number counts its element's sites in the structure's order.", "At Ir1 the calculation gives a contact hyperfine field of zero.", "At Ir2 the calculation gives a contact hyperfine field of size 0.0 to 4.1 T.", "At Ir3, a coarser mesh of k-points changes the quadrupole splitting by 0.03 mm/s.", "At Ir3 the calculation gives a contact hyperfine field of zero.", "By Löwdin's projections in the DFT code, Ir1's d orbitals hold 7.90 electrons, and dxy + dx²−y² − (dxz + dyz)/2 − dz² is 0.00, with z along the axis of Vzz; Ir2's d orbitals hold 7.91 electrons, and dxy + dx²−y² − (dxz + dyz)/2 − dz² is −0.07, with z along the axis of Vzz; Ir3's d orbitals hold 7.92 electrons, and dxy + dx²−y² − (dxz + dyz)/2 − dz² is −0.03, with z along the axis of Vzz. These counts move charge from anions to cations, so they compare only between sites with like neighbours, and to about 0.03 electron. A positive imbalance makes Vzz more positive, but uneven p orbitals, which aren't counted, often outweigh it.", "The isomer shift is against Ir metal, from the density at the nucleus by a straight line that is fitted to the measured shifts of 7 sites. So few sites make the known error itself unsure, and five of them are complex ions, which we calculated in salts of our own choice.", "The remaining notes are on the crystal's structure and ground state.", "Only some starts reach its moments, and DFT often gives such a metal moments that the real one lacks, so this one's may not be real."]}, "run_times": {"this_property": ["r²SCAN single point with electric field gradients (16 atoms, 768 k-points, spin-polarised): 6.4 min on 16 vCPUs (Intel Xeon).", "r²SCAN single point with electric field gradients on a coarser k-mesh as a check (16 atoms, 384 k-points, spin-polarised): 2.6 min on 16 vCPUs (Intel Xeon).", "r²SCAN single point (16 atoms, 336 k-points, spin-polarised): 59 s on 16 vCPUs (AMD EPYC).", "Together these used 2.7 vCPU-hours."]}}